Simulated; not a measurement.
{"formula": "InGaAs2", "space_group": "P-4m2", "property": "point defect", "of": {"defect": "In vacancy"}, "method": {"name": "r²SCAN+rVV10 supercell at one k-point, searched from several starting structures in PBEsol, corrected for its size, and set against HSE06's band edges", "program": "VASP 6.6.1, with our DFT code for the band edges and the permittivity, and pydefect 0.10.1 for the correction", "known_error": "This sort of defect wasn't checked systematically, but donors' levels deeper than 0.1 eV were 0.4 eV from measured ones on average, and anion vacancies' 0.6 eV; formation energies were 0.5 eV off for Schottky and Frenkel pairs, nearly all in halides, and a like calculation of neutral oxygen vacancies was 0.8 eV off."}, "notes": ["At a charge of −1 or above, the vacancy's holes can bond the anions around it in many ways. So further starting structures brought those anions together, or moved one towards the empty site. The most promising new structures, if any, were also relaxed in r²SCAN+rVV10, and count where it finds them clearly lower. A still lower one isn't ruled out."], "caution": "Some of these results are doubtful; see the notes after them.", "structure": {"cell": {"a": 4.136, "c": 5.898}, "sites": [["In", "1a", 0, 0, 0], ["Ga", "1c", 0.5, 0.5, 0.5], ["As", "2g", 0, 0.5, 0.2702]], "relaxed_in": "r²SCAN+rVV10", "starting_structure": "a calculated one from the Materials Project"}, "values": {"host_band_gap_eV": 0.7, "stable_charges": null, "transition_levels": [{"charges": "0/-2", "above_valence_band_eV": null, "below_conduction_band_eV": null}], "formation_energy_with_fermi_level_at_valence_band_top_eV": {"0": null, "-1": 3.1, "-2": 3.37, "-3": 4.12}, "formation_energy_with_fermi_level_in_mid_gap_eV": null, "growth_for_these_energies": {"favours_the_defect": "most", "chemical_potentials_from_elements_at_0_K_eV": {"In": -0.72}, "in_equilibrium_with": ["the phases into which the crystal would decompose, in its place", "elemental As", "solid InAs from the Materials Project"]}, "opposite_growth": {"chemical_potentials_from_elements_at_0_K_eV": {"In": 0.0}, "in_equilibrium_with": ["the phases into which the crystal would decompose, in its place", "elemental In"], "adds_to_formation_energy_eV": 0.72}, "unpaired_electrons": {"-2": 1}}, "ground_state": {"method": "r²SCAN+rVV10", "program": "our DFT code", "energy_above_hull_meV_per_atom": 23, "magnetic_order": "none"}, "notes_on_the_results": {"notes": ["Charges from +3 to −3 were calculated, in a supercell of 48 atoms whose images lie 11.0 Å apart. There, at one mean-value k-point, away from Γ, VASP relaxed about 32 defect structures with PBEsol, and then, with r²SCAN+rVV10, the best at each charge that the defect held. A relaxation stops, often at its first step in the second functional, once it is predicted to gain under 4 meV more in the first or 8 meV in the second, and that gain is counted. One that runs out of steps may have up to 50 meV left. The size correction (after Kumagai and Oba) uses a static permittivity of 14.7 to 15.3 by axis. Across a direct gap of only 0.37 eV that permittivity may be too large, and so the correction too small.", "Aligned by the mean electrostatic potential, HSE06's valence-band top lies 0.15 eV below r²SCAN+rVV10's, and its conduction-band bottom 0.21 eV above r²SCAN+rVV10's, whose gap is 0.34 eV with the supercell's settings. Unless it is said below, a deep level stays put while those edges move, so its depth changes by that edge's shift.", "The level (0/−2) isn't given: a further hole may well be held like the one before it, but this method can't show how deeply.", "At a charge of −2, with one unpaired electron and 58% of the atoms' spin on two As, its 4 nearest As (at first 2.61 Å away) move about 0.35 Å inwards. At a charge of +1, one As atom nearby moves 2.5 Å, into the empty site, and then has 3 As at 2.47 to 2.54 Å. At a charge of +3, one As atom nearby moves 2.4 Å, into the empty site, and then has 3 As at 2.48 to 2.52 Å.", "These energies put the crystal 23 meV per atom above its competing phases of other formulas, which is within the functional's error, so it is taken as level with them, which narrows the chemical potentials' range or fixes them.", "No figures are given for its capture of an electron at a charge of −1, since this study doesn't settle them.", "Where this defect's charge is +3, an atom has left its site, or a carrier lies some way off, so the defect has no clear centre. The size correction's point charge is then put at whichever of several places, among the defect's parts, makes the correction largest. One point charge describes so extended a defect only roughly, so that energy and its levels are less sure.", "With the Fermi level at the valence-band top, Ga on In's site and a distant vacancy of Ga together cost 0.5 eV less, so there this vacancy may turn into such a pair. The closed shell at a charge of −3 didn't come out stable, but may be, since in r²SCAN the size correction and the valence-band top's move to HSE06's come to over two thirds of its level's height. Whether a charge more positive than 0 is stable isn't known, since that turns on an energy that this method can't give.", "These numbers aren't settled, and are only for information. The charges that came out stable are +3, +1 and −2.", "The size correction reaches 1.8 eV, so the energy at a charge of −3 is less sure. Each charge's spin was chosen at a k-point that splits degenerate levels, and in PBEsol unless another came close there, so a higher one may be the true one. At a charge of +1 and +3 it has in effect become As on In's site beside a vacancy of As. No barrier to that change was calculated, so a plain vacancy may persist, with other levels. Only the nearest neighbours are listed, so longer bonds may be left out.", "Separate calculations, on this crystal or similar ones, suggest that, at a charge of +1 or 0, the vacancy may have a lower structure than this search found. So the values that this is estimated to change most aren't given, and others may be off by some tenths of an eV. The other values and notes are for the structures that were found, which may persist behind a barrier that wasn't calculated.", "The remaining notes are on the crystal's structure and ground state.", "Another structure of this formula, one from Alexandria in space group I-42d, lies 15 meV per atom below the crystal.", "In r²SCAN+rVV10, a gap as narrow as this crystal's is often half the real one, or less."]}, "run_times": {"this_property": ["Our DFT code, r²SCAN single point, 2 runs (4 atoms): 5 s (96 k-points) and 10 s (392 k-points) on 4 vCPUs (AMD EPYC).", "Our DFT code, r²SCAN single point with band energies, 4 runs (4 atoms): from 6 s (216 k-points, bands at 3 k-points) to 14 s (216 k-points, bands at 138 k-points) on 4 vCPUs (AMD EPYC), summing to 34 s.", "Our DFT code, HSE06 single point with band energies (4 atoms, 245 k-points, bands at 1 k-point): 33 s on 16 vCPUs (AMD EPYC).", "Our DFT code, r²SCAN DFPT Γ-point phonons, permittivity and Born charges with their ground state (4 atoms, 392 k-points, further k-points of its own for the field's response): 38 s on 16 vCPUs (AMD EPYC).", "pydefect, finite-size charge corrections, 38 runs: 2 to 4 s each on 4 vCPUs, summing to 96 s.", "Its runs, timed or not, include those on the perfect crystal, and any on an element, but not those behind its hull of competing phases."]}}